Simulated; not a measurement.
{"series": "Binding of Cl⁻, to give Sc(III) with n × chloride, at a net charge of +3 − n", "what_changes": "the number of ligands, n", "about": "These values are gathered from the members' own records, and the series may have further members that aren't given here. A pair of members is compared in the methods that have both. The methods disagree on it if two put it in opposite orders, each by more than any stated margin, and it's otherwise too close to tell if one is within that margin. Signs are counted likewise. A percentage is null where the mean size is within the margin. Agreement between methods doesn't show that they're right.", "quantities": [{"quantity": "log₁₀ K of binding, with 12 outer waters", "methods_and_checks": ["Single points in def2-TZVPD and SMD water, with any CCSD(T) in a local approximation (DLPNO) and near its basis limit, on B3LYP-D4's structures and vibrations of the lowest forms that a learned potential proposed, at 25 °C. Any CCSD(T) has ωB97M-V's outer waters. All methods share their arrangements, which scatter by about 6 kJ/mol a solute, so small differences between members may be chance. Against 553 binding constants that were measured, or follow from measured constants, ωB97M-V's values with 12 outer waters were 2.5 powers of ten off on average (50% of their mean size), with a mean error of +1.8. The other methods' average misses were: PBE0-D3(BJ) 3.3, r²SCAN-D4 2.9, CCSD(T) 2.5 (on 131). Between like-charged cases that differ only in the ion or the ligand, the 2741 changes were off by 67% of their measured mean size, and 92% of the 1754 of a power of ten or more had the right sign. Within one oxidation state, the 2708 changes were off by 67% of their measured mean size, and 92% of the 1736 of a power of ten or more had the right sign. The check of ωB97M-V, whose marks were 2 powers of ten, 50% and 85%, was missed."], "members": [{"member": "n = 1", "note": "[Sc(H₂O)₇]³⁺ + Cl⁻ ⇌ [ScCl(H₂O)₅]²⁺ + 2 H₂O.", "ωB97M-V": -2.4, "PBE0-D3(BJ)": -0.5, "r²SCAN-D4": -2.0, "CCSD(T)": -0.4}, {"member": "n = 2", "note": "[ScCl(H₂O)₅]²⁺ + Cl⁻ ⇌ [ScCl₂(H₂O)₅]⁺.", "ωB97M-V": -0.4, "PBE0-D3(BJ)": -2.4, "r²SCAN-D4": -1.3, "CCSD(T)": 0.5}], "agreement": {"margin": 0.5, "all methods": {"on_each_member's_sign": {"agree": 0, "disagree": 0, "too_close_to_tell": 2}, "on_each_pair's_order": {"agree": 0, "disagree": 1}}, "PBE0-D3(BJ) against ωB97M-V": {"on_each_member's_sign": {"agree": 0, "disagree": 0, "too_close_to_tell": 2}, "on_each_pair's_order": {"agree": 0, "disagree": 1}, "mean_difference": -0.05, "mean_absolute_difference_as_percent_of_the_mean_size": 139.3, "mean_absolute_difference_in_changes_between_members_as_percent_of_their_mean_size": 195.0}, "r²SCAN-D4 against ωB97M-V": {"on_each_member's_sign": {"agree": 1, "disagree": 0, "too_close_to_tell": 1}, "on_each_pair's_order": {"agree": 1, "disagree": 0}, "mean_difference": -0.25, "mean_absolute_difference_as_percent_of_the_mean_size": 46.4, "mean_absolute_difference_in_changes_between_members_as_percent_of_their_mean_size": 65.0}, "CCSD(T) against ωB97M-V": {"on_each_member's_sign": {"agree": 0, "disagree": 0, "too_close_to_tell": 2}, "on_each_pair's_order": {"agree": 1, "disagree": 0}, "mean_difference": 1.45, "mean_absolute_difference_as_percent_of_the_mean_size": 103.6, "mean_absolute_difference_in_changes_between_members_as_percent_of_their_mean_size": 55.0}}}, {"quantity": "log₁₀ K of binding, with no outer waters", "methods_and_checks": ["Single points in def2-TZVPD and SMD water, with any CCSD(T) in a local approximation (DLPNO) and near its basis limit, on B3LYP-D4's structures and vibrations of the lowest forms that a learned potential proposed, at 25 °C. Each species' form was chosen by ωB97M-V, allowing for outer waters, and so needn't be its lowest without them, or in another method. Against 553 binding constants that were measured, or follow from measured constants, ωB97M-V's values with no outer waters were 9.3 powers of ten off on average (185% of their mean size), with a mean error of +9.3. The other methods' average misses were: PBE0-D3(BJ) 10.0, r²SCAN-D4 10.1, LC-ωPBE-D3(BJ) 10.4, CCSD(T) 9.1 (on 188). Between like-charged cases that differ only in the ion or the ligand, the 2741 changes were off by 121% of their measured mean size, and 93% of the 1754 of a power of ten or more had the right sign. Within one oxidation state, the 2708 changes were off by 120% of their measured mean size, and 93% of the 1736 of a power of ten or more had the right sign. The check of ωB97M-V, whose marks were 2 powers of ten, 50% and 85%, was missed."], "members": [{"member": "n = 1", "note": "[Sc(H₂O)₇]³⁺ + Cl⁻ ⇌ [ScCl(H₂O)₅]²⁺ + 2 H₂O.", "ωB97M-V": 9.8, "PBE0-D3(BJ)": 11.4, "r²SCAN-D4": 10.2, "LC-ωPBE-D3(BJ)": 11.6, "CCSD(T)": 11.8}, {"member": "n = 2", "note": "[ScCl(H₂O)₅]²⁺ + Cl⁻ ⇌ [ScCl₂(H₂O)₅]⁺.", "ωB97M-V": 5.1, "PBE0-D3(BJ)": 4.9, "r²SCAN-D4": 6.4, "LC-ωPBE-D3(BJ)": 4.4, "CCSD(T)": 6.0}], "agreement": {"margin": 0.5, "all methods": {"on_each_member's_sign": {"agree": 2, "disagree": 0}, "on_each_pair's_order": {"agree": 1, "disagree": 0}}, "PBE0-D3(BJ) against ωB97M-V": {"on_each_member's_sign": {"agree": 2, "disagree": 0}, "on_each_pair's_order": {"agree": 1, "disagree": 0}, "mean_difference": 0.7, "mean_absolute_difference_as_percent_of_the_mean_size": 12.1, "mean_absolute_difference_in_changes_between_members_as_percent_of_their_mean_size": 38.3}, "r²SCAN-D4 against ωB97M-V": {"on_each_member's_sign": {"agree": 2, "disagree": 0}, "on_each_pair's_order": {"agree": 1, "disagree": 0}, "mean_difference": 0.85, "mean_absolute_difference_as_percent_of_the_mean_size": 11.4, "mean_absolute_difference_in_changes_between_members_as_percent_of_their_mean_size": 19.1}, "LC-ωPBE-D3(BJ) against ωB97M-V": {"on_each_member's_sign": {"agree": 2, "disagree": 0}, "on_each_pair's_order": {"agree": 1, "disagree": 0}, "mean_difference": 0.55, "mean_absolute_difference_as_percent_of_the_mean_size": 16.8, "mean_absolute_difference_in_changes_between_members_as_percent_of_their_mean_size": 53.2}, "CCSD(T) against ωB97M-V": {"on_each_member's_sign": {"agree": 2, "disagree": 0}, "on_each_pair's_order": {"agree": 1, "disagree": 0}, "mean_difference": 1.45, "mean_absolute_difference_as_percent_of_the_mean_size": 19.5, "mean_absolute_difference_in_changes_between_members_as_percent_of_their_mean_size": 23.4}}}, {"quantity": "the product's shortest bond from the centre to that ligand, in Å", "methods_and_checks": ["B3LYP-D4 in C-PCM water, with no outer waters. Each species' form was chosen by ωB97M-V, allowing for outer waters, and so needn't be its lowest without them, or in another method."], "members": [{"member": "n = 1", "note": "In [ScCl(H₂O)₅]²⁺.", "B3LYP-D4": 2.382}, {"member": "n = 2", "note": "In [ScCl₂(H₂O)₅]⁺.", "B3LYP-D4": 2.413}]}]}